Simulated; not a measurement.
{"property": "XPS core-level shifts at a defect", "host": "germanium", "formula": "Ge", "space_group": "Fd-3m", "defect": "In on a site of Ge next to Sb on a site of Ge", "symbol": "In_Ge–Sb_Ge(0)", "charge": 0, "series": ["Core-level shifts of Sb in germanium", "Core-level shifts of In in germanium", "Core-level shifts of the host's atoms around a guest on a site of Ge next to Sb on a site of Ge in germanium"], "method": "Every value is calculated by DFT, and not measured, in the plane-wave PAW program VASP 6.6.1. The cell has 216 sites, on the measured lattice (at 298 K, doi:10.1107/S0021889875010965), with one mean-value k-point, a cutoff of 410 eV, a finer grid for the density than usual and the PAW files Ge_GW, In_d and Sb_d_GW. The Ge that gets a hole has Ge_d_GW instead, whose d shell is in the valence, both with the hole and without, but not in the relaxation or the table of atoms. The start is the lowest state of this charge in an earlier search of many sites, shapes and spins, in r²SCAN and HSE06. Its relaxation is in the meta-GGA r²SCAN, as a closed shell. That state's bonds, charges and core levels are used to choose at most three atoms, within 5.5 Å of the defect. On that structure, r²SCAN, the screened hybrid HSE06 and the GGA PBEsol give each one's binding energy as the difference of two total energies (ΔSCF), without and with a whole core hole. Its electron leaves the cell, the valence electrons relax, and the atoms and the other core electrons are held. The hole has no spin, and there is no spin–orbit coupling. Such an energy holds a constant of the PAW file, so only its shift is given, from a reference in the same supercell. Our own code aligns each cell with the perfect one by its far atoms' core levels, and takes out the potential of a charged defect's images, as Kumagai and Oba's point charges (Phys. Rev. B 89, 195205) in the crystal's calculated static permittivity. Bader charges are from critic2, with the smooth valence density summed in the whole density's basins, so they can differ from all-electron ones. The warm-ups start from neutral atoms' density, which in a charged cell draws a harmless warning from VASP's mixer (BRMIX).", "definitions": "A positive shift is to a higher binding energy. It's that between two peaks of one sample, with one Fermi level, in the limit of few defects. A defect that moves the Fermi level also moves all the peaks together, which isn't counted. A charged defect's own potential is counted, with no screening by free carriers or by a nearby defect of the other sign. The initial-state part is from the Kohn–Sham core level in the ground state, and the screening part is the rest, which is negative where the electrons screen the hole better than at the reference. The final state is the one that an SCF with a closed shell reached, and there are no satellites, widths or intensities. Few atoms lie beside a dilute defect, so a shift doesn't show that its peak could be seen. A small v is a vacancy.", "lab_check": "This method missed its lab check, whose mark was a mean miss of 25%. On 36 shifts of a host's atom with one or two known bonds changed, r²SCAN's mean miss was 0.63 eV, or 56% of the measured shifts' mean size (59% in HSE06 and 52% in PBEsol). Of the 34 that were measured at 0.3 eV or more, it gave 33 the right sign and 1 almost no shift, but it gave the smaller shift of Si–H in silicon the wrong sign. All are lines of O, C, Si, Ge or As, so no metal's line was checked, and none was measured at a lone defect in a bulk crystal. They are of the same bond at a surface, at an interface or in a film, where its strain, screening and charge differ. Our shift was too large in 13 of the 14 where our defect was charged (mostly O–H), and too small in 15 of the 22 where it was neutral. On 6 shifts between two forms of a guest, mostly in heavily doped or implanted samples, r²SCAN's mean miss was 2.55 eV (89%), with every sign right. Most of that miss is from two shifts in SiO₂ between forms of opposite charge, which it made about 2.5 times too large.", "known_error": "In our tests in r²SCAN, a cell about twice as large moved 35 shifts at 16 charged defects by a mean 0.02 eV (1.5% of their mean size) and at most 0.08, and 12 shifts at 6 neutral ones by a mean 0.04 eV (6%) and at most 0.15, at a deep defect in silicon. A cutoff of 600 eV with harder PAW files for the light elements moved 20 shifts by a mean 0.01 eV (0.7%). Like atoms' core levels in the perfect cells differ by up to 0.04 eV, and mostly by under 0.01, so a shift of under 0.1 eV means little. Searching 61 defects again, with three times the random moves, found a lower state at 7 of their 183 stable charges (4%).", "notes": ["With one k-point, atoms that should be alike beside a deep defect in silicon can differ in their places and shifts, and the most shifted of them is the one given. This host's narrow gap probably gives it the same error."], "lines": [{"line": "Sb 3d", "atom": "Sb1", "which": "the defect's own Sb", "neighbours_in_r²SCAN": "3 Ge at 2.60 Å and 1 In at 2.74 Å", "Bader_charge_in_r²SCAN_e": -0.12, "against": "the line of Sb_Ge(+1) in the same crystal", "note": "With the hole the far atoms feel only part of the charge that they do of a hole in the perfect crystal (55% in r²SCAN). So some charge may have fallen towards that hole, or another final state may lie close by, and this shift is less sure.", "shift_eV": {"r²SCAN": -0.55, "HSE06": -0.55, "PBEsol": -0.5}, "agreement_between_methods": "The three methods agree on the sign. They span 0.05 eV, or 9% of their mean size.", "parts_in_r²SCAN_eV": {"initial_state": -0.57, "screening": 0.02}, "alignment_and_images_included_in_r²SCAN_eV": -0.12, "reference_sites_in_r²SCAN": [{"neighbours": "4 Ge at 2.62 to 2.63 Å", "Bader_charge_e": -0.01}]}, {"line": "In 3d", "atom": "In2", "which": "the defect's own In", "neighbours_in_r²SCAN": "3 Ge at 2.54 Å and 1 Sb at 2.74 Å", "Bader_charge_in_r²SCAN_e": 0.39, "against": "the line of In_Ge(-1) in the same crystal", "shift_eV": {"r²SCAN": 0.44, "HSE06": 0.45, "PBEsol": 0.4}, "agreement_between_methods": "The three methods agree on the sign. They span 0.05 eV, or 12% of their mean size.", "parts_in_r²SCAN_eV": {"initial_state": 0.42, "screening": 0.02}, "alignment_and_images_included_in_r²SCAN_eV": 0.17, "reference_sites_in_r²SCAN": [{"neighbours": "4 Ge at 2.55 to 2.56 Å", "Bader_charge_e": 0.38}]}, {"line": "Ge 2p", "atom": "Ge3", "which": "the Ge whose bonds the defect changes most, or one of several such, which is on or near a site of its own, 2.5 Å from the nearest part of the defect", "neighbours_in_r²SCAN": "3 Ge at 2.42 to 2.43 Å and 1 In at 2.54 Å", "Bader_charge_in_r²SCAN_e": -0.12, "against": "the line of Ge in the perfect crystal", "shift_eV": {"r²SCAN": -0.38, "HSE06": -0.39, "PBEsol": -0.33}, "agreement_between_methods": "The three methods agree on the sign. They span 0.06 eV, or 16% of their mean size.", "parts_in_r²SCAN_eV": {"initial_state": -0.35, "screening": -0.03}, "alignment_and_images_included_in_r²SCAN_eV": 0.05, "reference_sites_in_r²SCAN": [{"neighbours": "4 Ge at 2.45 Å", "Bader_charge_e": 0.0}]}], "structure_in_r²SCAN": {"shape": "One Sb lies on a 4-fold site of Ge, with 3 Ge at 2.60 Å and 1 In at 2.74 Å. One In lies on a 4-fold site of Ge, with 3 Ge at 2.54 Å and 1 Sb at 2.74 Å. Those two atoms are 2.74 Å apart.", "largest_force_eV_per_Å": 0.02, "triplet_above_the_closed_shell_at_this_structure_and_k_point_eV": 0.67, "references": {"In_Ge(-1)": "One In lies on a 4-fold site of Ge, with 4 Ge at 2.55 to 2.56 Å.", "Sb_Ge(+1)": "One Sb lies on a 4-fold site of Ge, with 4 Ge at 2.62 to 2.63 Å."}, "primitive_cell_Å": ["0.0000 2.8289 -2.8289", "-2.8285 -2.8288 0.0000", "0.0000 2.8289 2.8289"], "supercell_matrix": [[3, 6, 3], [3, 0, 3], [3, 0, -3]], "nearest_image_Å": 17}, "run_times": ["r²SCAN relaxation in VASP, with core levels and a triplet's single point, 3 runs (216 atoms): 946 to 1,957 s each on 16 vCPUs (AMD EPYC, Intel Xeon).", "r²SCAN relaxation of the perfect cell in VASP, with core levels (216 atoms): 403 s on 16 vCPUs (AMD EPYC).", "r²SCAN single point in VASP, and its Bader charges in critic2, 4 runs (216 atoms): 751 to 1,464 s each on 16 vCPUs (AMD EPYC).", "r²SCAN single points without a core hole and with each, in VASP, from a semilocal warm-up, 5 runs (216 atoms): 804 to 5,867 s each on 16 vCPUs (AMD EPYC, Intel Xeon).", "HSE06 single point without a core hole, in VASP, from a semilocal warm-up, 6 runs (216 atoms): 1,335 to 2,414 s each on 16 vCPUs (AMD EPYC, Intel Xeon).", "HSE06 single point with a core hole, in VASP, from a semilocal warm-up, 6 runs (216 atoms): 1,995 to 3,398 s each on 16 vCPUs (AMD EPYC).", "PBEsol single points without a core hole and with each, in VASP, from a semilocal warm-up, 5 runs (216 atoms): 379 to 2,542 s each on 16 vCPUs (AMD EPYC).", "PBEsol single point without a core hole, in VASP, from a semilocal warm-up (216 atoms): 180 s on 16 vCPUs (AMD EPYC)."]}